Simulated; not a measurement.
{"formula": "GdZrAu2Ga2", "space_group": "P-6m2", "property": "plasma frequency and Fermi velocity", "method": {"name": "r²SCAN", "program": "The DFT code and BoltzTraP2 26.3.1", "known_error": "In our tests on 28 metals, its plasma frequencies missed the measured ones by 13% in the median and were mostly too high, most of all in the magnets Fe and FeSn, at 1.7 and 2.6 times the measured."}, "notes": ["BoltzTraP2 interpolated the bands from 162 irreducible k-points. The sums over the Fermi surface are at 300 K, without spin–orbit coupling. The plasma frequency is Drude's, unscreened. All electrons are taken to have one mean free path λ, which isn't calculated. Correlations that make electrons heavier are left out.", "These are the figures of the magnetic order that is given, and can change much with that order.", "The remaining notes are on the crystal's structure and ground state.", "r²SCAN can choose the wrong magnetic order in a metal."], "structure": {"cell": {"a": 4.46, "c": 6.903}, "sites": [["Gd", "1a", 0, 0, 0], ["Zr", "1b", 0, 0, 0.5], ["Au", "2h", "1/3", "2/3", 0.2684], ["Ga", "2i", "2/3", "1/3", 0.2935]], "relaxed_in": "r²SCAN", "starting_structure": "a calculated one, made by putting other elements into a structure from the Materials Project or the Crystallography Open Database and relaxing it with the learned potential PET-OMat"}, "values": {"plasma_frequency_eV": 3.84, "rms_fermi_velocity_1e5_m_per_s": 5.17, "resistivity_times_mean_free_path_1e-16_ohm_m2": 18.8, "lowest_plasma_frequency_eV": 3.64, "highest_plasma_frequency_eV": 4.2, "resistivity_times_mean_free_path_along_best_axis_1e-16_ohm_m2": 13.7, "resistivity_times_mean_free_path_along_worst_axis_1e-16_ohm_m2": 23.0, "spin_polarisation_of_current_percent": 14}, "ground_state": {"method": "r²SCAN", "program": "dft", "energy_above_hull_meV_per_atom": 8, "magnetic_order": "ferromagnetic"}, "notes_on_the_results": {"notes": ["The plasma frequency is 3.64 eV in the ab plane and 4.20 along c, with a root mean square of 3.84.", "The resistivity times λ is 23.0 × 10⁻¹⁶ Ω m² in the ab plane and 13.7 along c, with a harmonic mean of 18.8.", "The mean plasma frequency is 2.90 eV for the majority spin and 2.51 eV for the minority spin, which add in squares. In these sums the two spins have 0.30 and 0.11 states per eV and atom, with root-mean-square velocities of 4.58 and 6.48 × 10⁵ m/s. With one relaxation time, the current's spin polarisation is 14%, in favour of the majority spin."]}, "run_times": {"this_property": ["r²SCAN single point with band energies (6 atoms, 1,008 k-points, bands at 64 k-points, spin-polarised): 62 s on 4 vCPUs (Intel Xeon).", "r²SCAN single point with band energies, 2 runs (6 atoms, 1,008 k-points, spin-polarised): 28 s (bands at 162 k-points) and 42 s (bands at 320 k-points) on 16 vCPUs (Intel Xeon).", "BoltzTraP2, band interpolation and Boltzmann transport, 2 runs (6 atoms, 8 bands): 14 s (64 irreducible k-points) and 15 s (162 irreducible k-points) on 4 vCPUs (AMD EPYC).", "Together these used 25 vCPU-minutes."]}}